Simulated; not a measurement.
{"material": "amorphous Sb₄₀Te₆₀", "family": "infrared chalcogenide glasses", "design": {"base": "Te", "second": "Sb", "second_percent": 40, "third": null, "third_percent": 0, "fourth": null, "fourth_percent": 0}, "nominal_atomic_percent": {"Sb": 40.0, "Te": 60.0}, "method": "A learned potential (a NEP) cooled 6 melts of about 100 atoms (starting temperature 1200 K) at 2.1 to 6.3 K/ps, under 0.3 GPa, and another, PET-MAD, annealed them. r²SCAN+rVV10 then relaxed each glass's atoms and volume at 0 K. The melts were cooled under a load, which was chosen to bring six trial glasses near their measured densities. So fast a quench leaves more disorder than a real glass has, and the composition may really crystallise or unmix. The cells were relaxed in r²SCAN+rVV10 at one k-point, without spin, first by VASP and then more tightly by our DFT code, which moved a cell's atoms by up to 0.94 Å. The density, the neighbours, the spectrum and HSE06's levels are our DFT code's, of the cells as it left them. The moduli, the formation energy and any dielectric constant are VASP's, of the cells as VASP had left them. A cell counts as relaxed if no force is over 0.15 eV/Å. A learned potential proposes how the ions follow a strain or a field, and directions in which it slides are pinned. That can leave one cell's modulus a fifth too high. The moduli are Voigt's averages, an upper bound. Neighbours are counted within 0.4 Å of the sum of their covalent radii but not across four-membered rings, and their means are over the atoms. The mean bond length averages each kind of bond's median. The formation energy is from the elements' crystals and molecules, whose runs had their own cutoff and k-meshes, with no correction. The electrons' responses are plain r²SCAN's. The spectrum is our DFT code's, of independent electrons on a 2×2×2 mesh, with the empty bands raised by HSE06's shift. Tauc's line is fitted where α is 100,000 to 400,000 per cm. The index is at 1550 nm, from that spectrum alone. The index leaves out the defects' absorption, below the Tauc gap or under 0.25 eV in r²SCAN. From that cut up to the foot of the range of Tauc's fit, or to 0.2 eV above the cut if that is higher, ε₂ is capped by a curve of Tauc's form, (1 − cut/E)², which is scaled to meet the spectrum there, so that ε₂ falls to zero with no step. That shape is a choice. The index's standard error holds the cut and the cap still. A nearly gapless cell's index can be a fifth from the others'.", "check_against_measurements": {"summary": "Against measurements on chalcogenide films and glasses, this method's mean error, and its root-mean-square error in a change, were: density 3% low and 4% (32 cases, and 1 with no value); Young's modulus 14% low and 20% (32 cases); index 7% high and 11% (18 cases); dielectric constant κ 4% high and 24% (8 cases, and 2 with no value); Tauc gap 22% low and 29% (27 cases). Over amorphous materials of all sorts, they were 1% high and 2% for 50 bond lengths, and 1% high and 13% for 53 coordination numbers. Between like materials the Tauc gap did no better than predicting no change. There were too few cases to judge dielectric constant κ. No formation energy or thermal conductivity was compared. The check didn't have the cap on the spectrum, or our DFT code's relaxation, spectra and levels, so the errors with those are untested.", "properties": {"density": {"bar": "met", "least_change_taken_as_resolved": "10%"}, "Young's modulus": {"bar": "missed, with an error in a change of 20%, against a bar of 13% and 44% for predicting no change", "least_change_taken_as_resolved": "22%"}, "refractive index": {"bar": "missed, with an error in a change of 11%, against a bar of 3.5% and 22% for predicting no change", "least_change_taken_as_resolved": "13%"}, "mean bond length": {"bar": "missed, with an error in a change of 2.7% among films, against a bar of 2% and 22% for predicting no change", "least_change_taken_as_resolved": "4%"}, "mean coordination number": {"bar": "missed, with an error in a change of 13% (15% among films), against a bar of 10% and 69% for predicting no change", "least_change_taken_as_resolved": "17%"}}, "failed": {"Tauc gap, between like materials": "an error in a change of 29%, against a bar of 9% and 24% for predicting no change"}}, "caution": "Some of these results are doubtful; see the notes after them.", "density_g_per_cm3": {"mean": 5.851, "standard_error": 0.028, "cells": 5}, "youngs_modulus_gpa": null, "refractive_index": null, "tauc_gap_ev": {"mean": 0.689, "standard_error": 0.039, "cells": 5}, "mean_coordination": {"mean": 2.672, "standard_error": 0.02, "cells": 5}, "mean_bond_length_angstrom": {"mean": 2.891, "standard_error": 0.005, "cells": 5}, "formation_energy_ev_per_atom": {"mean": 0.005, "standard_error": 0.002, "cells": 5}, "reuss_lower_bound_on_youngs_modulus_gpa": null, "neighbours": {"Sb": {"Sb": {"number": 0.26, "median_distance_angstrom": 2.961}, "Te": {"number": 3.07, "median_distance_angstrom": 2.892}}, "Te": {"Sb": {"number": 2.047, "median_distance_angstrom": 2.892}, "Te": {"number": 0.187, "median_distance_angstrom": 2.81}}}, "spectrum": {"note": "Near and below the gap it includes the defect states that so fast a quench leaves. There one cell's transition can dominate, and so coarse a mesh can exaggerate it.", "photon_energy_ev": [0.2, 0.7, 1.2, 1.7, 2.2, 2.7, 3.2, 3.7], "epsilon_2": [0.0, 2.919, 10.494, 19.582, 24.554, 22.76, 18.902, 14.641]}, "each_cells_hse06_gap_between_levels_at_gamma_ev": null, "hse06_shift_of_the_spectrum_ev": 0.256, "each_cells_refractive_index": [null, 4.673, 4.936, 5.192, 5.185], "notes_on_the_results": {"why_null": "Values of refractive_index and each_cells_refractive_index that aren't known to be sound are left out. Values of each_cells_hse06_gap_between_levels_at_gamma_ev, youngs_modulus_gpa and reuss_lower_bound_on_youngs_modulus_gpa that aren't known to be sound are left out.", "remarks": ["5 of the 6 melts showed Bragg peaks at first, and ended amorphous only when cooled again, faster.", "1 of the 6 melts ended with crystallites or stacked layers, and is left out.", "Cell 1 gave no response to a field. As VASP had left it, its gap in r²SCAN is under 0.25 eV on the spectrum's finer mesh, which is too narrow for a finite field, and its response is left out.", "Cell 3 gave no response to a field. As VASP had left it, its electrons didn't converge along every axis, and its response is left out.", "Cell 4 gave no response to a field. As VASP had left it, its gap in r²SCAN is under 0.25 eV, which is too narrow for a finite field.", "HSE06's highest filled and lowest empty levels at Γ may be a defect's.", "HSE06's shift is how much further apart it puts the six levels on each side of the gap, on average, than r²SCAN does.", "Tauc's line is fitted to the cells' mean r²SCAN spectrum of independent electrons, raised by HSE06's shift, where α is 100,000 to 400,000 cm⁻¹.", "The cells that have a spectrum have a mean density of 5.851 g/cm³."]}, "run_times": ["melt and quench on a learned NEP in LAMMPS, and an anneal on PET-MAD-S 1.6, 6 runs (100 atoms): 768 to 848 s each on 4 vCPUs (Intel Xeon).", "r²SCAN+rVV10 relaxation in our DFT code, 5 runs (100 atoms): 87 to 525 s each on 8 vCPUs (AMD EPYC, Intel Xeon).", "r²SCAN optical spectrum and HSE06 levels in our DFT code, 5 runs (100 atoms): 216 to 451 s each on 16 vCPUs (Intel Xeon)."]}